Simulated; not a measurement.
{"formula": "LuCu6O8I", "space_group": "Fm-3m", "property": "plasma frequency and Fermi velocity", "method": {"name": "r²SCAN", "program": "The DFT code and BoltzTraP2 26.3.1", "known_error": "In our tests on 28 metals, its plasma frequencies missed the measured ones by 13% in the median and were mostly too high, most of all in the magnets Fe and FeSn, at 1.7 and 2.6 times the measured."}, "notes": ["BoltzTraP2 interpolated the bands from 47 irreducible k-points. The sums over the Fermi surface are at 300 K, without spin–orbit coupling. The plasma frequency is Drude's, unscreened. All electrons are taken to have one mean free path λ, which isn't calculated. Correlations that make electrons heavier are left out.", "These are the figures of the magnetic order that is given, and can change much with that order.", "The remaining notes are on the crystal's structure and ground state.", "Without a U, r²SCAN can turn an insulating oxide or halide with moments into a metal.", "r²SCAN can give a metal moments that are too large, or that the real one lacks, and can choose the wrong order."], "values": {"plasma_frequency_eV": 1.64, "rms_fermi_velocity_1e5_m_per_s": 2.35, "resistivity_times_mean_free_path_1e-16_ohm_m2": 46.1, "spin_polarisation_of_current_percent": 100}, "structure": {"cell": {"a": 9.203}, "sites": [["Lu", "4a", 0, 0, 0], ["Cu", "24d", 0, 0.25, 0.25], ["I", "4b", 0.5, 0.5, 0.5], ["O", "32f", 0.1431, 0.1431, 0.1431]], "relaxed_in": "r²SCAN", "starting_structure": "a calculated one, made by putting other elements into a structure from the Materials Project or the Crystallography Open Database and relaxing it with the learned potential PET-OMat"}, "ground_state": {"method": "r²SCAN", "program": "dft", "energy_above_hull_meV_per_atom": 0, "magnetic_order": "ferromagnetic"}, "notes_on_the_results": {"notes": ["The mean plasma frequency is 1.64 eV for the majority spin and 0.02 eV for the minority spin, which add in squares. In these sums the two spins have 0.23 and 0.00 states per eV and atom. With one relaxation time, the current's spin polarisation is 100%, in favour of the majority spin."]}, "run_times": {"this_property": ["r²SCAN single point with band energies, 3 runs (16 atoms, 8×8×8 k-mesh, spin-polarised): from 15 s (bands at 20 k-points) to 65 s (bands at 320 k-points) on 16 vCPUs (Intel Xeon), summing to 1.7 min.", "BoltzTraP2, band interpolation and Boltzmann transport, 2 runs (16 atoms): 3 s (7 bands, 20 irreducible k-points) and 3 s (8 bands, 47 irreducible k-points) on 4 vCPUs (Intel Xeon).", "Together these used 28 vCPU-minutes."]}}